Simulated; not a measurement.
{"formula": "HfNi4Rh", "space_group": "F-43m", "property": "magnetic ordering temperature, exchange couplings and magnons", "method": {"name": "r²SCAN linear response, with a classical Monte Carlo", "program": "The DFT code and UppASD 6.0.2"}, "notes": ["The spins are turned slightly, with all the electrons free to relax, and the energy is mapped on E = −Σ J e·e over pairs of unit vectors, so a positive J favours parallel spins.", "The Curie–Weiss temperature is much rougher than an ordering temperature, and can have the wrong sign where couplings compete.", "A coupling's neighbours are the number of such pairs that an atom of its first site has, on average.", "The values leave out spin–orbit coupling.", "The remaining notes are on the crystal's structure and ground state.", "The magnetic orders were compared without spin–orbit coupling, which is strong on Rh, and can change which is lowest."], "caution": "Some of these results are doubtful; see the notes after them.", "structure": {"cell": {"a": 6.685}, "sites": [["Hf", "4a", 0, 0, 0], ["Ni", "16e", 0.6236, 0.6236, 0.6236], ["Rh", "4c", 0.25, 0.25, 0.25]], "relaxed_in": "r²SCAN", "starting_structure": "a calculated one from the Alexandria database"}, "values": {"curie_temperature_K": 242, "mean_field_temperature_K": 321, "curie_weiss_temperature_K": 321, "model_keeps_the_order": true, "magnon_bandwidth_meV": 606, "mean_spins_with_what_they_induce_μB": {"Ni": 0.38, "Rh": 0.38}, "chief_couplings": [{"pair": "Ni–Ni", "distance_Å": 2.34, "neighbours": 3, "J_meV": 13.7}, {"pair": "Ni–Ni", "distance_Å": 2.39, "neighbours": 3, "J_meV": 4.5}, {"pair": "Ni–Ni", "distance_Å": 4.09, "neighbours": 12, "J_meV": 0.22}, {"pair": "Ni–Ni", "distance_Å": 4.73, "neighbours": 6, "J_meV": -2.2}, {"pair": "Ni–Ni", "distance_Å": 4.73, "neighbours": 6, "J_meV": 0.1}, {"pair": "Ni–Ni", "distance_Å": 6.23, "neighbours": 12, "J_meV": 0.8}, {"pair": "Ni–Rh", "distance_Å": 2.77, "neighbours": 3, "J_meV": 5.3}, {"pair": "Ni–Rh", "distance_Å": 4.33, "neighbours": 1, "J_meV": 4.5}, {"pair": "Rh–Rh", "distance_Å": 6.68, "neighbours": 6, "J_meV": -1.0}]}, "ground_state": {"method": "r²SCAN", "program": "dft", "energy_above_hull_meV_per_atom": 11, "magnetic_order": "ferromagnetic"}, "notes_on_the_results": {"notes": ["In this calculation it is a metal. The moment on Hf (0.20 μB) counts as induced, and not as a spin. Induced moments are by Hirshfeld's partitioning.", "All of one atom's couplings add up to: Ni +83.0, Rh +82.4 meV. The model fades them out between 12 and 24 Å, and each sum is of the faded ones, though the chief couplings are given whole.", "In the model this order is stable against every small turn, so no spiral, canting or other order lies lower.", "Moments this small change their size as they turn, which the model leaves out, so the temperatures may be wrong by a factor of two or more.", "The magnons are from linear spin-wave theory without anisotropy, and the stiffness D of ħω = Dq² is 359 meV Å². That is an exchange stiffness A of 3.6 pJ/m. But the long waves depend too much on distant couplings for that to be given as a value. The higher magnons would be broadened by the electrons' spin flips. The model holds these small moments at a fixed size, so its magnons may be far off.", "The response is on a k-mesh of 1,331 points, with a smearing of 0.1 eV.", "A metal's distant couplings converge slowly. In our test on 142 metals of up to 16 atoms, by the force theorem, a k-mesh 1.5 times as fine, with the couplings faded out by 36 Å, changed the mean-field temperature by a median 1%. It changed those stiffnesses and magnon speeds that we would give as values by a median 3%, and one in ten by over 14%, and it reversed the order's stability against small turns in 9 of the metals.", "The remaining notes are on the crystal's structure and ground state.", "DFT often gives a metal weak moments that the real one lacks, so this one's may not be real."]}, "run_times": {"this_property": ["r²SCAN single point (6 atoms, 6×6×6 k-mesh, spin-polarised, light settings): 5 s on 4 vCPUs (AMD EPYC).", "r²SCAN single point with exchange couplings (6 atoms, 11×11×11 k-mesh, spin-polarised): 8.1 min on 8 vCPUs (Intel Xeon).", "UppASD, classical Heisenberg Monte Carlo temperature scan with the model's ground state and spin waves (5 spins and 9,719 couplings per cell, supercells of some thousands of spins): 11 min on 4 vCPUs (AMD EPYC).", "Together these used 1.8 vCPU-hours."]}}